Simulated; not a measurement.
{"subject": "A step of wet etching: the Ge–Si bond of Ge(SiH₃)(OH)₂–SiH₃, attacked in water by HF₂⁻, with 3 further water molecules", "context": "The cluster is a free molecule that stands for one site of SiGe, with no lattice to hold it. The etchant is met in buffered and dilute HF. Clusters and etchants are crossed systematically, so this needn't be a workable etch, and one step's rate isn't a film's etch rate.", "cluster_smiles": "[OH][Ge:1]([OH])([SiH3])[SiH3:2]", "etchant_smiles": "[F-:3].F", "numbered_atoms": "1 is the centre, 2 leaves it, and 3 or an atom like it attacks. Protons on N, O, S and halogens are free to move, so the names are of the starting forms.", "total_charge": -1, "method": {"search": "A learned potential (OrbMol-v2), with a correction for the solvent that we fitted to DFT, searched at random for the complexes, intermediates and saddles, with protons passing directly or by way of the other molecules. It kept only paths on which the named etchant breaks the named bond, though a water may bind the centre too, and which leave the cluster's other bonds whole. So an attack by another of the molecules, on another bond or on a capping group may be faster. Most of that search ran on a quicker network that we taught to copy the potential, which then refined the lowest. All structures are closed shells, so no path by way of radicals, or of the solid's own electrons and holes, was searched.", "structures_and_vibrations": "B3LYP-D4 in PySCF, in a C-PCM continuum of water with SMD's radii (but at least 2 Å for metals), then converged the lowest candidates, followed each saddle downhill to both its ends by relaxations in short steps, and gave the vibrations, by differences of its forces. Its basis is def2-SVP on H to F, and def2-TZVP on heavier atoms without the main groups' f functions, with diffuse functions on N, chalcogens and halogens. Every structure, vibration and energy here is from DFT or beyond. ", "energies": "Final energies are single points by PySCF, in the def2-TZVPD basis with density fitting, in SMD's continuum of water at 25 °C, with SMD18's radii for Br and I and at least 2 Å for each metal. Elements past Kr have def2's scalar-relativistic core potentials, and there is no other relativity, no spin–orbit coupling and no counterpoise correction. The second continuum is C-PCM, with 1.2 times the van der Waals radii (1.32 Å for H, and at least 2.4 Å for metals) and no surface tensions. The values in a vacuum are on the same structures. There most ions with two or more negative charges don't bind their last electrons, which only the basis holds in. CCSD(T) is a composite estimate of its basis limit in a vacuum, with ωB97M-V's solvation energy added: Hartree–Fock in quadruple zeta, MP2's correlation extrapolated from triple and quadruple zeta (both by PySCF), and Psi4's DLPNO-CCSD(T) less its local MP2 in triple zeta, with its normal cut-offs, but for a tight one on pairs and looser ones on triples. The bases are jun-cc-pV(n+d)Z for H, B to F and Al to Cl, cc-pwCVnZ for the d block, and aug-cc-pwCVnZ less its highest diffuse shell for the heavier p block, with core potentials from Cu on. The d block's outer cores and the heavier p block's d shells are correlated, and other cores are frozen. On 14 small reactions of ours, the local approximation was 0.014 eV (0.6% of their mean size) from canonical CCSD(T) on average, and at most 0.04 eV (3%), and bound every complex a little too weakly.", "charges_and_bond_orders": "Charges, Wiberg's bond orders (both in intrinsic atomic orbitals) and frontier levels are ωB97M-V's in SMD. Atoms are numbered by their lines in that point's own structure, and angles are in degrees.", "free_energies": "A free energy adds to each method's energy the zero-point and thermal terms of a rigid rotor and harmonic oscillator, with Grimme's free-rotor entropy for soft modes, at 1 mol/L. Each state is the lowest arrangement that was found for it, with no symmetry number or entropy of conformers, so values are for one bond. Changes of conformer and of hydrogen bonds, the moves of protons away from an intermediate's centre or within the reactants' and products' complexes, and a metal's uptake of water are all taken to be fast.", "barriers_and_rates": "The barrier is the largest rise in free energy along the path, from the separate reactants, their complex, or any intermediate that is reached before that rise's top. B3LYP-D4, with estimated thermal terms, judges which minima off the path are so reached. But where such a minimum seemed deep enough to raise the barrier, and its way in lay within about 30 kJ/mol of that top, ωB97M-V at 25 °C settles it for all methods. Every method's barrier is along the path that is lowest by ωB97M-V, which needn't be its own lowest. Rates are Eyring's, with no tunnelling or recrossing. The continuum is that of pure water at 25 °C at every temperature, which is a rough stand-in for a hot or concentrated bath, and its own entropy is counted in the energy. Bringing molecules together costs a gas's entropy here, so a barrier from the separate reactants probably grows too fast with temperature, by roughly 15 kJ/mol in 100 K, and these rates give no reliable activation energy."}, "known_errors": "These calculations missed their check against measurements, in every method. On 31 measured rates of molecules in water, ωB97M-V's barriers are 13 kJ/mol (17%) off on average, which is over a hundredfold in rate. It orders 49 of 53 clearly different pairs of molecules' rates rightly, but its differences are about as far off as the measured ones are large. Against 19 etch rates of Si, Ge and their compounds, each taken as one site's barrier, it's 27 kJ/mol (30%) off, and orders only 16 of 21 clear pairs rightly, so it doesn't predict selectivities. Its 22 activation energies are 30 kJ/mol (51%) too low on average. No molecule tested an oxidation, fluoride's attack on Si, or any bond of Si or Ge but Si–O, and nothing tested HfO₂, ZrO₂, a low-k film or any III–V compound but AlN. For bonds of Ge, ωB97M-V rightly makes SiGe slower than Si in TMAH, but with a barrier 40 kJ/mol (46%) too high. That of Ge in H₂O₂ is 57 (83%) too high, which wrongly makes it slower than Si there, though it really etches far faster. In our own tests, three new searches in place of the one, with an earlier and less thorough way of following them up, moved 102 barriers by 4 kJ/mol (6%) on average, 13 of them by over 10, and by at most 26. Converging and vibrating the structures again in a triple-zeta basis on every atom moved 21 smaller cases' barriers by 1.2 kJ/mol (1.4%) on average, and by at most 4. The forces leave out the grid's response. Adding it, on a finer grid, moved 34 structures' free energies by 0.3 kJ/mol on average (0.4% of a typical barrier), and by at most 3.", "separate_reactants": {"about": "The zero of every level is the cluster alone at 1 mol/L, and the etchant together with its waters at 1 mol/L, each in the continuum. The etchant's waters are arranged as in a further search, for forms with fewer hydrogen bonds, whose softer vibrations lower the free energy. ", "cluster": {"centre": "Ge2", "centre's_charge": 0.85, "centre's_neighbours": [{"atoms": "Ge2–Si5", "group": "SiH₃, which leaves", "length_ang": 2.409, "bond_order": 0.93, "charge": 0.41}, {"atoms": "Ge2–O1", "group": "OH", "length_ang": 1.83, "bond_order": 0.74, "charge": -0.89, "hydrogen_bonds_accepted": 0, "angle_from_the_leaving_atom": 109}, {"atoms": "Ge2–O3", "group": "OH", "length_ang": 1.83, "bond_order": 0.74, "charge": -0.89, "hydrogen_bonds_accepted": 0, "angle_from_the_leaving_atom": 110}, {"atoms": "Ge2–Si4", "group": "SiH₃", "length_ang": 2.398, "bond_order": 0.96, "charge": 0.44, "angle_from_the_leaving_atom": 123}], "highest_filled_eV": -9.511, "lowest_empty_eV": 0.824}, "etchant_with_its_waters": {"molecules": "HF₂⁻ + 3 H₂O", "highest_filled_eV": -11.33, "imaginary_modes_counted_as_real_per_cm": ["52i"]}}, "mechanism": "associative: the centre takes a new group, and the bond breaks afterwards", "lowest_path_found": [{"point": "the reactants' complex", "molecules": "GeSi₂H₈O₂ + HF₂⁻ + 3 H₂O", "free_energy_at_25_C_kJ_per_mol": {"ωB97M-V": 27.0, "PBE0-D3(BJ)": 22.5, "r²SCAN-D4": 16.6, "LC-ωPBE-D3(BJ)": 31.7, "CCSD(T)": 32.5, "ωB97M-V in C-PCM": 21.1}, "energy_without_thermal_terms_by_ωB97M-V_kJ_per_mol": -51.2, "centre": "Ge2", "centre's_charge": 0.83, "centre's_neighbours": [{"atoms": "Ge2–Si5", "group": "SiH₃, which leaves", "length_ang": 2.408, "bond_order": 0.93, "charge": 0.42}, {"atoms": "Ge2–O1", "group": "OH", "length_ang": 1.834, "bond_order": 0.74, "charge": -0.85, "hydrogen_bonds_accepted": 1, "angle_from_the_leaving_atom": 108}, {"atoms": "Ge2–O3", "group": "OH", "length_ang": 1.829, "bond_order": 0.74, "charge": -0.86, "hydrogen_bonds_accepted": 1, "angle_from_the_leaving_atom": 108}, {"atoms": "Ge2–Si4", "group": "SiH₃", "length_ang": 2.399, "bond_order": 0.96, "charge": 0.44, "angle_from_the_leaving_atom": 123}]}, {"point": "saddle 1", "what": "Between the two ends of its descents, Ge2–F7 forms.", "unstable_mode_per_cm": "57i", "that_mode_mostly_changes": ["Ge2–F7"], "free_energy_at_25_C_kJ_per_mol": {"ωB97M-V": 58.4, "PBE0-D3(BJ)": 59.6, "r²SCAN-D4": 53.4, "LC-ωPBE-D3(BJ)": 62.4, "CCSD(T)": 64.0, "ωB97M-V in C-PCM": 57.8}, "energy_without_thermal_terms_by_ωB97M-V_kJ_per_mol": -16.9, "centre": "Ge2", "centre's_charge": 0.85, "centre's_neighbours": [{"atoms": "Ge2–Si5", "group": "SiH₃, which leaves", "length_ang": 2.405, "bond_order": 0.94, "charge": 0.44}, {"atoms": "Ge2–O1", "group": "OH", "length_ang": 1.858, "bond_order": 0.69, "charge": -0.79, "hydrogen_bonds_accepted": 1, "angle_from_the_leaving_atom": 109}, {"atoms": "Ge2–O3", "group": "OH", "length_ang": 1.829, "bond_order": 0.72, "charge": -0.86, "hydrogen_bonds_accepted": 1, "angle_from_the_leaving_atom": 109}, {"atoms": "Ge2–Si4", "group": "SiH₃", "length_ang": 2.408, "bond_order": 0.94, "charge": 0.42, "angle_from_the_leaving_atom": 123}, {"atoms": "Ge2–F7", "group": "F", "length_ang": 2.934, "bond_order": 0.05, "charge": -0.71, "hydrogen_bonds_accepted": 3, "angle_from_the_leaving_atom": 76}]}, {"point": "intermediate 1", "what": "an adduct", "molecules": "GeSi₂H₈O₂F⁻ + HF + 3 H₂O", "free_energy_at_25_C_kJ_per_mol": {"ωB97M-V": 35.1, "PBE0-D3(BJ)": 39.1, "r²SCAN-D4": 28.4, "LC-ωPBE-D3(BJ)": 41.9, "CCSD(T)": 48.9, "ωB97M-V in C-PCM": 31.8}, "energy_without_thermal_terms_by_ωB97M-V_kJ_per_mol": -35.0, "centre": "Ge2", "centre's_charge": 0.86, "centre's_neighbours": [{"atoms": "Ge2–Si5", "group": "SiH₃, which leaves", "length_ang": 2.391, "bond_order": 0.94, "charge": 0.43}, {"atoms": "Ge2–O1", "group": "OH", "length_ang": 1.96, "bond_order": 0.52, "charge": -0.79, "hydrogen_bonds_accepted": 1, "angle_from_the_leaving_atom": 100}, {"atoms": "Ge2–O3", "group": "OH", "length_ang": 1.832, "bond_order": 0.72, "charge": -0.85, "hydrogen_bonds_accepted": 1, "angle_from_the_leaving_atom": 114}, {"atoms": "Ge2–Si4", "group": "SiH₃", "length_ang": 2.39, "bond_order": 0.94, "charge": 0.42, "angle_from_the_leaving_atom": 128}, {"atoms": "Ge2–F6", "group": "F", "length_ang": 2.205, "bond_order": 0.23, "charge": -0.65, "hydrogen_bonds_accepted": 2, "angle_from_the_leaving_atom": 81}]}, {"point": "saddle 2", "what": "Between the two ends of its descents, Ge2–Si5 breaks.", "unstable_mode_per_cm": "68i", "that_mode_mostly_changes": ["Ge2–Si5"], "free_energy_at_25_C_kJ_per_mol": {"ωB97M-V": 141.5, "PBE0-D3(BJ)": 136.9, "r²SCAN-D4": 130.9, "LC-ωPBE-D3(BJ)": 159.3, "CCSD(T)": 159.6, "ωB97M-V in C-PCM": 131.7}, "energy_without_thermal_terms_by_ωB97M-V_kJ_per_mol": 62.7, "centre": "Ge2", "centre's_charge": 1.32, "centre's_neighbours": [{"atoms": "Ge2–Si5", "group": "SiH₃, which leaves", "length_ang": 3.543, "bond_order": 0.12, "charge": -0.28}, {"atoms": "Ge2–O1", "group": "OH", "length_ang": 1.811, "bond_order": 0.73, "charge": -0.84, "hydrogen_bonds_accepted": 1, "angle_from_the_leaving_atom": 70}, {"atoms": "Ge2–O3", "group": "OH", "length_ang": 1.797, "bond_order": 0.77, "charge": -0.85, "hydrogen_bonds_accepted": 1, "angle_from_the_leaving_atom": 94}, {"atoms": "Ge2–Si4", "group": "SiH₃", "length_ang": 2.38, "bond_order": 0.92, "charge": 0.45, "angle_from_the_leaving_atom": 72}, {"atoms": "Ge2–F6", "group": "F", "length_ang": 1.806, "bond_order": 0.58, "charge": -0.61, "hydrogen_bonds_accepted": 0, "angle_from_the_leaving_atom": 162}]}, {"point": "intermediate 2", "what": "an intermediate with the bond broken and a new group on the centre", "molecules": "GeSiH₅O₂F + SiH₃⁻ + HF + 3 H₂O", "free_energy_at_25_C_kJ_per_mol": {"ωB97M-V": 133.2, "PBE0-D3(BJ)": 128.2, "r²SCAN-D4": 120.6, "LC-ωPBE-D3(BJ)": 149.6, "CCSD(T)": 149.6, "ωB97M-V in C-PCM": 125.4}, "energy_without_thermal_terms_by_ωB97M-V_kJ_per_mol": 61.6, "centre": "Ge2", "centre's_charge": 1.35, "centre's_neighbours": [{"atoms": "Ge2–Si5", "group": "SiH₃, which leaves", "length_ang": 3.944, "bond_order": 0, "charge": -0.27}, {"atoms": "Ge2–O1", "group": "OH", "length_ang": 1.796, "bond_order": 0.76, "charge": -0.85, "hydrogen_bonds_accepted": 1, "angle_from_the_leaving_atom": 56}, {"atoms": "Ge2–O3", "group": "OH", "length_ang": 1.793, "bond_order": 0.78, "charge": -0.85, "hydrogen_bonds_accepted": 1, "angle_from_the_leaving_atom": 104}, {"atoms": "Ge2–Si4", "group": "SiH₃", "length_ang": 2.389, "bond_order": 0.92, "charge": 0.44, "angle_from_the_leaving_atom": 71}, {"atoms": "Ge2–F6", "group": "F", "length_ang": 1.791, "bond_order": 0.61, "charge": -0.59, "hydrogen_bonds_accepted": 0, "angle_from_the_leaving_atom": 148}]}, {"point": "saddle 3", "what": "Between the two ends of its descents, H22 moves from O1 to Si5.", "unstable_mode_per_cm": "1027i", "that_mode_mostly_changes": ["O1–H22", "Si5–H22"], "free_energy_at_25_C_kJ_per_mol": {"ωB97M-V": 137.9, "PBE0-D3(BJ)": 130.6, "r²SCAN-D4": 116.9, "LC-ωPBE-D3(BJ)": 151.0, "CCSD(T)": 149.9, "ωB97M-V in C-PCM": 126.8}, "energy_without_thermal_terms_by_ωB97M-V_kJ_per_mol": 80.3, "centre": "Ge2", "centre's_charge": 1.34, "centre's_neighbours": [{"atoms": "Ge2–Si5", "group": "SiH₃, which leaves", "length_ang": 4.048, "bond_order": 0, "charge": -0.08}, {"atoms": "Ge2–O1", "group": "OH", "length_ang": 1.777, "bond_order": 0.8, "charge": -0.87, "hydrogen_bonds_accepted": 2, "angle_from_the_leaving_atom": 46}, {"atoms": "Ge2–O3", "group": "OH", "length_ang": 1.78, "bond_order": 0.83, "charge": -0.89, "hydrogen_bonds_accepted": 0, "angle_from_the_leaving_atom": 150}, {"atoms": "Ge2–Si4", "group": "SiH₃", "length_ang": 2.39, "bond_order": 0.92, "charge": 0.43, "angle_from_the_leaving_atom": 75}, {"atoms": "Ge2–F6", "group": "F", "length_ang": 1.809, "bond_order": 0.56, "charge": -0.61, "hydrogen_bonds_accepted": 0, "angle_from_the_leaving_atom": 100}], "other_changing_bonds": [{"atoms": "O1–H22", "length_ang": 1.18, "bond_order": 0.45}, {"atoms": "Si5–H22", "length_ang": 1.908, "bond_order": 0.47}]}, {"point": "the products' complex", "molecules": "GeSiH₅O₂F₂⁻ + SiH₄ + 3 H₂O", "free_energy_at_25_C_kJ_per_mol": {"ωB97M-V": -20.8, "PBE0-D3(BJ)": 5.1, "r²SCAN-D4": -19.0, "LC-ωPBE-D3(BJ)": -2.4, "CCSD(T)": -0.1, "ωB97M-V in C-PCM": -30.3}, "energy_without_thermal_terms_by_ωB97M-V_kJ_per_mol": -94.8, "centre": "Ge2", "centre's_charge": 1.38, "centre's_neighbours": [{"atoms": "Ge2–Si5", "group": "SiH₄, which leaves", "length_ang": 4.175, "bond_order": 0, "charge": 0.58}, {"atoms": "Ge2–O1", "group": "OH", "length_ang": 1.82, "bond_order": 0.7, "charge": -0.83, "hydrogen_bonds_accepted": 1}, {"atoms": "Ge2–O3", "group": "OH", "length_ang": 1.823, "bond_order": 0.71, "charge": -0.85, "hydrogen_bonds_accepted": 1}, {"atoms": "Ge2–Si4", "group": "SiH₃", "length_ang": 2.387, "bond_order": 0.91, "charge": 0.4}, {"atoms": "Ge2–F6", "group": "F", "length_ang": 1.913, "bond_order": 0.42, "charge": -0.64, "hydrogen_bonds_accepted": 1}, {"atoms": "Ge2–F7", "group": "F", "length_ang": 1.924, "bond_order": 0.43, "charge": -0.68, "hydrogen_bonds_accepted": 0}]}], "barrier": {"at_25_C_kJ_per_mol": {"ωB97M-V": 141.5, "PBE0-D3(BJ)": 136.9, "r²SCAN-D4": 130.9, "LC-ωPBE-D3(BJ)": 159.3, "CCSD(T)": 159.6, "ωB97M-V in C-PCM": 131.7}, "range_over_the_methods_kJ_per_mol": 28.7, "that_range_as_percent_of_ωB97M-V's_barrier": 20, "by_ωB97M-V_it_runs": "from the separate reactants to saddle 2", "its_parts_by_ωB97M-V_kJ_per_mol": {"energy_in_a_vacuum": -35.0, "the_continuum": 97.7, "zero_point_energy": 11.3, "thermal_enthalpy": -9.2, "minus_T_times_entropy": 76.7}, "the_same_rise_by_the_structures'_B3LYP-D4_kJ_per_mol": 157.4}, "rates": [{"celsius": 25, "barrier_by_ωB97M-V_kJ_per_mol": 141.5, "log10_of_the_rate_per_second_with_1_mol_per_L_of_etchant": {"ωB97M-V": -12.0, "PBE0-D3(BJ)": -11.2, "r²SCAN-D4": -10.1, "LC-ωPBE-D3(BJ)": -15.1, "CCSD(T)": -15.2, "ωB97M-V in C-PCM": -10.3}, "log10_of_the_dilute_rate_constant_from_the_separate_reactants_by_ωB97M-V_L_per_mol_s": -12.0}, {"celsius": 80, "barrier_by_ωB97M-V_kJ_per_mol": 154.7, "log10_of_the_rate_per_second_with_1_mol_per_L_of_etchant": {"ωB97M-V": -10.0, "PBE0-D3(BJ)": -9.3, "r²SCAN-D4": -8.4, "LC-ωPBE-D3(BJ)": -12.7, "CCSD(T)": -12.7, "ωB97M-V in C-PCM": -8.6}}], "another_path": {"mechanism": "direct: no adduct of the new group was found to lie on the path", "points": ["the reactants' complex", {"point": "saddle 4", "what": "Between the two ends of its descents, Ge2–F6 forms, Ge2–Si5 breaks, H19 moves from O8 to F7 and H21 moves from F6 to O8.", "unstable_mode_per_cm": "30i", "that_mode_mostly_changes": ["Ge2–Si5"], "free_energy_at_25_C_kJ_per_mol": {"ωB97M-V": 143.2, "PBE0-D3(BJ)": 141.8, "r²SCAN-D4": 134.3, "LC-ωPBE-D3(BJ)": 162.5, "CCSD(T)": 156.3, "ωB97M-V in C-PCM": 132.2}, "energy_without_thermal_terms_by_ωB97M-V_kJ_per_mol": 73.4, "centre": "Ge2", "centre's_charge": 1.33, "centre's_neighbours": [{"atoms": "Ge2–Si5", "group": "SiH₃, which leaves", "length_ang": 3.736, "bond_order": 0.06, "charge": -0.29}, {"atoms": "Ge2–O1", "group": "OH", "length_ang": 1.797, "bond_order": 0.75, "charge": -0.85, "hydrogen_bonds_accepted": 1, "angle_from_the_leaving_atom": 62}, {"atoms": "Ge2–O3", "group": "OH", "length_ang": 1.776, "bond_order": 0.83, "charge": -0.89, "hydrogen_bonds_accepted": 0, "angle_from_the_leaving_atom": 97}, {"atoms": "Ge2–Si4", "group": "SiH₃", "length_ang": 2.387, "bond_order": 0.92, "charge": 0.44, "angle_from_the_leaving_atom": 74}, {"atoms": "Ge2–F6", "group": "F", "length_ang": 1.818, "bond_order": 0.56, "charge": -0.58, "hydrogen_bonds_accepted": 1, "angle_from_the_leaving_atom": 156}], "other_changing_bonds": [{"atoms": "F7–H19", "length_ang": 1.048, "bond_order": 0.51}, {"atoms": "O8–H19", "length_ang": 1.341, "bond_order": 0.31}]}, "intermediate 2", "saddle 3", "the products' complex"], "barrier_at_25_C_kJ_per_mol": {"ωB97M-V": 143.2, "PBE0-D3(BJ)": 141.8, "r²SCAN-D4": 134.3, "LC-ωPBE-D3(BJ)": 162.5, "CCSD(T)": 156.3, "ωB97M-V in C-PCM": 132.2}}, "other_minima": [{"point": "intermediate 3", "what": "an adduct", "molecules": "GeSi₂H₉O₂F + F⁻ + 3 H₂O", "free_energy_at_25_C_kJ_per_mol": {"ωB97M-V": 33.8, "PBE0-D3(BJ)": 39.4, "r²SCAN-D4": 29.2, "LC-ωPBE-D3(BJ)": 43.0, "CCSD(T)": 49.2, "ωB97M-V in C-PCM": 28.8}, "energy_without_thermal_terms_by_ωB97M-V_kJ_per_mol": -50.2, "centre": "Ge2", "centre's_charge": 0.89, "centre's_neighbours": [{"atoms": "Ge2–Si5", "group": "SiH₃, which leaves", "length_ang": 2.401, "bond_order": 0.94, "charge": 0.42}, {"atoms": "Ge2–O1", "group": "OH₂", "length_ang": 2.427, "bond_order": 0.2, "charge": -0.79, "hydrogen_bonds_accepted": 0, "angle_from_the_leaving_atom": 89}, {"atoms": "Ge2–O3", "group": "OH", "length_ang": 1.83, "bond_order": 0.73, "charge": -0.85, "hydrogen_bonds_accepted": 1, "angle_from_the_leaving_atom": 114}, {"atoms": "Ge2–Si4", "group": "SiH₃", "length_ang": 2.396, "bond_order": 0.94, "charge": 0.43, "angle_from_the_leaving_atom": 129}, {"atoms": "Ge2–F6", "group": "F", "length_ang": 1.869, "bond_order": 0.49, "charge": -0.65, "hydrogen_bonds_accepted": 0, "angle_from_the_leaving_atom": 95}]}], "net_reaction": {"about": "That bond's reaction with the neutral reagent, between separate molecules in the continuum with no explicit water, each at 1 mol/L but for water, which is pure. Against eight measured equilibria, ωB97M-V's net reactions are 28 kJ/mol (109%) too favourable for the four in which HF replaces a borate's OH, and 6 (47%) off on average for the rest. Against the NBS tables (Wagman et al., J. Phys. Chem. Ref. Data 11, Suppl. 2, 1982), ωB97M-V in SMD hydrates a lone HF 14 kJ/mol (43%) too weakly, and a water 4 kJ/mol (16%) too strongly, which by itself makes the side with HF too high.", "smiles": "F + [OH][Ge]([OH])([SiH3])[SiH3] >> [OH][Ge]([OH])([F])[SiH3] + [SiH4]", "free_energy_at_25_C_kJ_per_mol": {"ωB97M-V": -73.9, "PBE0-D3(BJ)": -56.6, "r²SCAN-D4": -72.8, "LC-ωPBE-D3(BJ)": -64.5, "CCSD(T)": -65.0, "ωB97M-V in C-PCM": -73.4}, "energy_without_thermal_terms_by_ωB97M-V_kJ_per_mol": -66.2}, "other_saddles_or_held_points": {"about": "These are the structures' own B3LYP-D4 energies, with no thermal terms, above the reactants' complex. None is on the paths above.", "list": [{"between": ["the reactants' complex", "intermediate 3"], "is_a_saddle": true, "energy_kJ_per_mol": 40.9, "changing_bonds_ang": ["O–H 1.42", "Ge–F 2.97", "F–H 1.01"]}, {"between": ["the reactants' complex", "an adduct"], "is_a_saddle": true, "energy_kJ_per_mol": 55.1, "changing_bonds_ang": ["O–Ge 2.21", "O–H 1.03", "Ge–O 2.03", "F–H 1.46", "F–H 1.12", "O–H 1.23"]}, {"between": ["intermediate 2", "a side reaction's product"], "is_a_saddle": true, "energy_kJ_per_mol": 142.5, "changing_bonds_ang": ["Ge–Si 3.72"]}, {"between": ["intermediate 3", "intermediate 2"], "is_a_saddle": true, "energy_kJ_per_mol": 147.1, "changing_bonds_ang": ["O–H 1.39", "Ge–Si 3.63", "F–H 1.02"]}, {"between": ["the reactants' complex", "the products' complex"], "is_a_saddle": true, "energy_kJ_per_mol": 147.6, "changing_bonds_ang": ["O–H 1.37", "Ge–Si 3.57", "Si–H 2.36", "F–H 1.03"]}, {"between": ["the products' complex", "intermediate 3"], "is_a_saddle": true, "energy_kJ_per_mol": 156.4, "changing_bonds_ang": ["Ge–Si 3.56", "Si–H 2.35"]}]}, "starts_in_the_search": 8240, "series": ["Ge–SiH₃, with OH or SiH₃ on the centre, in which what changes is the number of SiH₃ groups on the centre", "Ge(SiH₃)–SiH₃, with H or OH on the centre, in which what changes is the number of OH groups on the centre", "Ge(SiH₃)–SiH₃, with OH or F on the centre, in which what changes is the number of F groups on the centre", "M(OH)₂ with two M′H₃ groups, one of which leaves, in which what changes is the elements M and M′", "Ge(SiH₃)(OH)₂–SiH₃ with each etchant"], "structures_ang": {"the separate cluster": ["O -0.869 -1.745 0.795", "Ge -0.064 -0.153 0.389", "O 0.074 0.758 1.970", "Si 2.197 -0.765 -0.128", "Si -1.464 1.079 -1.136", "H -1.830 -1.659 0.901", "H -0.764 1.171 2.234", "H 2.761 -1.532 1.010", "H 2.994 0.466 -0.354", "H 2.204 -1.599 -1.355", "H -0.835 2.392 -1.423", "H -1.609 0.303 -2.392", "H -2.795 1.282 -0.510"], "the reactants' complex": ["O -1.448 -0.536 -0.266", "Ge -0.505 0.931 -0.831", "O 1.197 0.686 -0.209", "Si -1.385 2.768 0.438", "Si -0.444 0.912 -3.238", "F 1.995 -1.782 -0.962", "F -0.095 -2.691 -1.260", "O 2.583 -2.186 1.687", "O -1.468 -0.794 2.454", "O 1.178 0.130 2.509", "H -1.070 -1.362 -0.647", "H 1.572 -0.165 -0.542", "H -1.299 2.444 1.882", "H -2.799 2.990 0.048", "H -0.586 3.982 0.140", "H 0.206 -0.343 -3.693", "H 0.335 2.082 -3.714", "H -1.829 0.983 -3.766", "H 0.897 -2.281 -1.132", "H 2.120 -1.412 2.077", "H 2.416 -2.090 0.725", "H -1.506 -0.751 1.464", "H -1.540 -1.736 2.667", "H 0.256 -0.201 2.601", "H 1.218 0.421 1.567"], "saddle 1": ["O -0.951 -0.978 -2.417", "Ge -0.723 -0.070 -0.812", "O -0.492 -1.489 0.318", "Si 1.351 1.098 -1.176", "Si -2.784 1.039 -0.256", "F 0.774 -2.530 -3.226", "F -0.523 0.412 2.075", "O 0.111 2.920 1.843", "O 1.901 -0.440 2.765", "O 2.130 -2.234 0.513", "H -1.824 -1.393 -2.503", "H -0.531 -1.038 1.200", "H 1.053 2.496 -1.571", "H 2.081 0.417 -2.276", "H 2.164 1.077 0.060", "H -2.491 2.384 0.293", "H -3.518 0.221 0.739", "H -3.604 1.181 -1.487", "H 0.074 -1.906 -2.893", "H -0.155 1.961 1.918", "H -0.500 3.293 1.192", "H 2.094 -1.079 2.049", "H 1.000 -0.097 2.536", "H 1.162 -2.071 0.384", "H 2.201 -3.175 0.731"], "intermediate 1": ["O -1.320 -0.188 -2.064", "Ge -0.056 -0.245 -0.567", "O -1.272 -1.089 0.514", "Si 0.105 2.115 -0.222", "Si 1.602 -1.704 -1.482", "F 1.344 -0.256 1.136", "F -3.312 1.078 -1.926", "O -3.414 0.660 0.826", "O 0.145 -1.710 2.921", "O 3.749 0.833 1.062", "H -1.537 -1.065 -2.419", "H -0.881 -1.354 1.374", "H 1.513 2.529 -0.446", "H -0.772 2.876 -1.149", "H -0.280 2.422 1.178", "H 2.868 -0.949 -1.653", "H 1.821 -2.834 -0.545", "H 1.182 -2.243 -2.803", "H -2.403 0.494 -1.997", "H -2.674 0.010 0.811", "H -3.504 0.905 -0.116", "H 0.734 -1.124 2.380", "H -0.151 -1.159 3.661", "H 3.667 1.571 0.441", "H 2.846 0.429 1.083"], "saddle 2": ["O 0.062 0.581 1.881", "Ge -0.985 1.395 0.648", "O -0.071 1.648 -0.879", "Si -3.274 0.816 0.346", "Si -1.170 -2.123 0.266", "F -0.875 3.044 1.377", "F 2.449 2.550 -0.377", "O 0.729 -0.580 -2.298", "O 2.665 0.696 1.085", "O 2.728 -1.381 -0.604", "H -0.149 -0.376 1.741", "H 0.814 2.057 -0.727", "H -3.379 0.003 -0.883", "H -3.691 0.076 1.555", "H -4.063 2.069 0.206", "H -1.241 -2.227 -1.258", "H -2.380 -2.998 0.567", "H -0.091 -3.182 0.470", "H 2.729 -0.110 0.494", "H 0.412 0.229 -1.829", "H 0.024 -1.232 -2.132", "H 1.753 0.642 1.477", "H 2.591 1.720 0.288", "H 2.013 -1.131 -1.244", "H 2.402 -2.185 -0.171"], "intermediate 2": ["O 0.028 0.479 1.710", "Ge -0.960 1.544 0.655", "O -0.018 1.974 -0.809", "Si -3.181 0.842 0.126", "Si -1.087 -2.397 0.579", "F -0.927 3.052 1.621", "F 2.543 2.599 -0.179", "O 0.469 -0.460 -2.158", "O 2.641 0.580 1.047", "O 2.760 -1.260 -0.884", "H -0.272 -0.473 1.502", "H 0.901 2.277 -0.606", "H -3.075 -0.140 -0.974", "H -3.751 0.246 1.353", "H -3.944 2.040 -0.296", "H -1.092 -2.437 -0.952", "H -2.473 -3.000 0.772", "H -0.279 -3.673 0.788", "H 2.734 -0.151 0.369", "H 0.291 0.415 -1.745", "H -0.178 -1.061 -1.743", "H 1.703 0.501 1.374", "H 2.633 1.676 0.390", "H 1.939 -1.014 -1.385", "H 2.595 -2.158 -0.557"], "saddle 3": ["O -0.035 -0.141 0.453", "Ge -0.195 1.486 -0.243", "O -1.057 1.389 -1.797", "Si 1.770 2.846 -0.295", "Si 2.272 -0.173 2.505", "F -1.392 2.277 0.859", "F -1.156 -2.501 -2.827", "O -2.907 -0.602 -1.791", "O 0.552 -2.151 -1.165", "O -2.476 -1.276 0.865", "H 0.627 -2.925 -0.584", "H -0.430 -2.362 -2.113", "H 1.471 4.084 -1.050", "H 2.124 3.149 1.110", "H 2.836 2.061 -0.956", "H 2.159 0.732 3.715", "H 2.627 -1.482 3.180", "H 3.637 0.242 1.993", "H -1.750 0.672 -1.807", "H -2.409 -1.312 -2.244", "H -2.870 -0.855 -0.838", "H 0.830 -0.170 1.255", "H 0.322 -1.379 -0.561", "H -1.576 -0.861 0.829", "H -2.973 -0.746 1.506"], "the products' complex": ["O 0.761 0.898 -0.265", "Ge -0.735 0.985 0.770", "O -2.163 1.702 -0.107", "Si -0.792 0.262 3.044", "Si 2.682 -1.400 1.029", "F -1.261 -0.703 0.041", "F -0.216 2.751 1.330", "O -0.301 -2.370 -1.815", "O -2.014 1.313 -2.893", "O 0.545 0.100 -2.880", "H 1.306 1.683 -0.099", "H -2.189 2.656 0.070", "H -1.171 -1.167 3.157", "H -1.778 1.101 3.769", "H 0.556 0.473 3.626", "H 2.751 -1.496 -0.447", "H 3.129 -0.063 1.485", "H 1.302 -1.664 1.498", "H -0.691 -1.804 -1.108", "H -1.058 -2.797 -2.241", "H 3.582 -2.427 1.617", "H -1.130 0.891 -2.978", "H -2.106 1.461 -1.926", "H 0.696 0.447 -1.968", "H 0.294 -0.833 -2.709"], "saddle 4": ["O -0.995 0.095 0.633", "Ge -0.069 0.986 -0.623", "O 1.092 -0.082 -1.439", "Si -1.216 2.475 -2.094", "Si -3.167 -0.802 -1.703", "F 0.985 1.960 0.494", "F 3.860 -0.900 1.589", "O 2.229 0.570 2.528", "O 2.005 -2.170 0.026", "O 0.083 -0.979 2.875", "H -1.776 -0.285 0.120", "H 1.402 -0.849 -0.885", "H -2.423 2.942 -1.379", "H -0.310 3.608 -2.403", "H -1.556 1.721 -3.319", "H -4.058 -2.007 -1.416", "H -2.615 -1.284 -3.040", "H -4.250 0.116 -2.257", "H 3.160 -0.239 2.003", "H 1.444 -0.008 2.756", "H 1.891 1.158 1.820", "H 2.407 -2.840 -0.549", "H 2.746 -1.815 0.563", "H -0.388 -0.637 2.074", "H -0.480 -0.735 3.626"], "intermediate 3": ["O -1.043 -0.522 0.293", "Ge 0.305 -0.649 -1.721", "O 0.692 -2.322 -1.087", "Si -1.882 -0.464 -2.682", "Si 1.713 1.083 -0.837", "F 1.318 -0.917 -3.270", "F 0.301 -0.945 2.456", "O -1.671 2.083 1.000", "O -0.051 1.512 3.130", "O 2.367 -1.967 1.188", "H -1.347 0.404 0.446", "H -0.049 -2.668 -0.564", "H -1.791 -0.341 -4.159", "H -2.658 -1.680 -2.334", "H -2.559 0.735 -2.128", "H 1.372 2.337 -1.557", "H 1.527 1.285 0.616", "H 3.126 0.730 -1.127", "H -0.516 -0.738 1.118", "H -1.092 1.985 1.800", "H -1.224 2.738 0.443", "H -0.499 1.526 3.988", "H 0.105 0.541 2.925", "H 1.925 -2.177 0.340", "H 1.631 -1.569 1.723"]}, "run_times": ["search by a learned potential (OrbMol-v2) plus a model of solvation (25 atoms): 788 s on 32 vCPUs (AMD EPYC).", "convergence of saddles, with the descents to their ends, by B3LYP-D4 in C-PCM water, in PySCF, 12 runs (25 atoms): 76 to 1,309 s each on 8 vCPUs (AMD EPYC, Intel Xeon).", "relaxation of the lowest candidates by B3LYP-D4 in C-PCM water, in PySCF, 5 runs (25 atoms): 305 to 536 s each on 8 vCPUs (AMD EPYC).", "vibrations by B3LYP-D4 in C-PCM water, in PySCF, 10 runs (13 to 25 atoms): 110 to 1,284 s each on 16 vCPUs (AMD EPYC, Intel Xeon).", "search by a learned potential (OrbMol-v2) plus a model of solvation, 2 runs (12 to 13 atoms): 35 to 333 s each on 16 vCPUs (AMD EPYC).", "relaxation of the lowest candidates by B3LYP-D4 in C-PCM water, in PySCF, 5 runs (2 to 13 atoms): 12 to 128 s each on 4 vCPUs (AMD EPYC, Intel Xeon).", "vibrations by B3LYP-D4 in C-PCM water, in PySCF, 4 runs (2 to 12 atoms): 7 to 189 s each on 4 vCPUs (AMD EPYC).", "search by a learned potential (OrbMol-v2) plus a model of solvation, 3 runs (2 to 10 atoms): 11 to 65 s each on 4 vCPUs (AMD EPYC).", "def2-TZVPD single points in PySCF, in four functionals in SMD water, and in ωB97M-V also in C-PCM and a vacuum, 14 runs (2 to 25 atoms): 11 to 933 s each on 4 vCPUs (AMD EPYC, Intel Xeon)."]}